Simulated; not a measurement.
{"formula": "K5AsS4Br2", "space_group": "Amm2", "property": "relaxed structure and formation energy", "method": {"name": "r²SCAN+rVV10", "program": "dft"}, "notes": ["A learned potential took the relaxation's first steps, and DFT finished it. No distortion of lower symmetry was looked for, except any that an order of spins or orbitals brings, so the crystal may be unstable against one.", "The hull is built from a list of measured and predicted phases of these elements, in the same method. Most of those were relaxed by a learned potential and then loosely by DFT, which in a few left the potential's cell as it was.", "A label such as K1 counts that element's sites, in the structure's order.", "Our list of phases has no other structure of this formula, so none was compared.", "The gap in r²SCAN+rVV10 is typically 20 to 30% too narrow, by our tests."], "structure": {"cell": {"a": 9.571, "b": 10.552, "c": 7.639}, "sites": [["K", "2a", 0, 0, 0], ["K", "8f", 0.2682, 0.1937, 0.4712], ["As", "2b", 0.5, 0, 0.9452], ["S", "4c", 0.3147, 0, 0.1111], ["S", "4e", 0.5, 0.1644, 0.7738], ["Br", "4d", 0, 0.2285, 0.7247]], "relaxed_in": "r²SCAN+rVV10", "before_relaxation": {"source": "a calculated one from the Alexandria database", "space_group": "Amm2", "cell": {"a": 9.684, "b": 10.994, "c": 7.811}, "sites": [["K", "2a", 0, 0, 0], ["K", "8f", 0.2698, 0.1998, 0.4805], ["As", "2b", 0.5, 0, 0.9553], ["S", "4c", 0.3151, 0, 0.1192], ["S", "4e", 0.5, 0.1596, 0.7852], ["Br", "4d", 0, 0.2289, 0.732]]}}, "values": {"formation_energy_eV_per_atom": -1.302, "energy_above_hull_meV_per_atom": 62, "cohesive_energy_eV_per_atom": 3.21, "band_gap_eV": 2.54, "gap_is_direct": true, "least_direct_gap_eV": 2.54, "density_g_per_cm3": 2.4, "volume_Å3_per_atom": 32.14, "magnetic_order": "none", "dimensions_of_bonding": 3, "is_polar": true, "nearest_neighbours_Å": {"As–S": 2.17, "K–S": 3.07, "K–Br": 3.2}, "neighbours": {"K1": "2 S at 3.13 Å and 4 Br (2 at 3.20 and 2 at 3.34 Å)", "K2": "4 S at 3.07 to 3.46 Å and 2 Br at 3.24 and 3.29 Å", "As": "4 S (2 at 2.17 and 2 at 2.18 Å) [AsS₄ tetrahedron]", "S1": "1 As at 2.18 Å and 5 K (1 at 3.13, 2 at 3.43 and 2 at 3.46 Å)", "S2": "1 As at 2.17 Å and 4 K (2 at 3.07 and 2 at 3.22 Å)", "Br": "6 K at 3.20 to 3.34 Å"}, "shortest_distances_of_other_pairs_Å": {"K–K": 4.0}, "lowest_mixture_of_other_formulas": [{"formula": "K3AsS4", "space_group": "Pnma", "share_of_atoms": 0.667, "formation_energy_eV_per_atom": -1.056, "structure_is_from": "the Materials Project"}, {"formula": "KBr", "space_group": "Fm-3m", "share_of_atoms": 0.333, "formation_energy_eV_per_atom": -1.979, "structure_is_from": "the Materials Project"}], "energy_above_that_mixture_meV_per_atom": 62}, "notes_on_the_results": {"notes": ["The formation energy is relative to bcc K, grey As, orthorhombic S₈ and solid Br₂.", "No moments survive from a start with parallel spins.", "The band gap is direct, at the zone-boundary point k = (0, 1, 0). The valence bands are as high at the zone-boundary point k = (0.5, 1, 0), to within 0.01 eV. Here k is in the reciprocal axes of the conventional cell."], "on_the_method": {"known_error": "On compounds with a large volume per atom in our tests, it missed measured formation enthalpies by 0.06 eV per atom and volumes by 1.7% on average. Its competing phases and elements may have used any of our builds. Put on one zero, their energies agreed within 0.13 meV per atom in nine of ten, but about one magnetic run in fifty ended in another state."}}, "run_times": {"relaxation_and_ground_state": ["The learned potential PET-MAD, first guess at the structure, which DFT may not use (12 atoms): 15 s on 4 vCPUs (AMD EPYC).", "r²SCAN+rVV10 single point, 2 runs (12 atoms): 24 s (108 k-points) and 32 s (32 k-points, spin-polarised) on 4 vCPUs (Intel Xeon).", "r²SCAN+rVV10 relaxation (12 atoms, 32 k-points, 5 steps): 11 s on 16 vCPUs (Intel Xeon).", "r²SCAN+rVV10 single point with band energies (12 atoms, 32 k-points, bands at 55 k-points): 19 s on 16 vCPUs (Intel Xeon).", "r²SCAN+rVV10 single point with band energies (12 atoms, 32 k-points, bands at 15 k-points): 22 s on 4 vCPUs (Intel Xeon).", "Together these used 14 vCPU-minutes."]}}